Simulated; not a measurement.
{"formula": "BaIn", "space_group": "Pmma", "property": "orbital make-up of the electronic states", "method": {"name": "r²SCAN, with Löwdin's projections of the states", "program": "our DFT code", "known_error": "In our tests on 61 crystals, our DFT code and VASP agreed within 0.05 eV on a centre and 1 point on a share nine times in ten, but another choice of orbitals often changes a share by 10 to 60% of itself, and typically moves a centre by 0.1 eV, or by 0.3 for an early metal's d and 0.7 for a metal's p."}, "notes": ["Our DFT code projects the states on free atoms' orbitals, made orthogonal by Löwdin's method, and our own script averages over energy, so counts and shares are approximate.", "A shell's centre is the mean energy of the middle 80% of its filled states, over all its element's atoms, and its marks are the means around their 10% and 90% points. Its count includes its share of the bonds, so a formally empty shell has one too.", "Energies are from the Fermi level, and states are counted down to −17 eV. A shell may have gaps between its marks, so its centre is a mean and needn't be a level. Weight in a distant band can pull a mark far out, and the centre too.", "Densities of states are of both spins, and are converged to about 5%, except beside narrow peaks and in dips. Those at the Fermi level are averaged over about 0.1 eV, so beside a steep edge they take in its tail.", "The rest of the states lies in shells that aren't named, such as most elements' outer s, or in no orbital, as between the atoms. Most metals' empty p shells aren't projected on, so their neighbours' counts and shares take in part of that weight.", "The empty d shell of Ba is projected on for the shares, and not for the counts.", "The d shell of Ba is wide enough to take in part of the neighbours' states, so its weight at the Fermi level can be too high.", "These states are calculated without spin–orbit coupling, which would split Ba 5p and In 5p."], "structure": {"cell": {"a": 5.553, "b": 4.226, "c": 6.327}, "sites": [["Ba", "2e", 0.25, 0, 0.1967], ["In", "2f", 0.25, 0.5, 0.6571]], "relaxed_in": "r²SCAN", "starting_structure": "a calculated one from the Alexandria database"}, "values": {"filled_shells": {"Ba 5p": {"electrons_per_atom": 5.9, "centre_eV": -14.19, "lower_mark_eV": -14.7, "upper_mark_eV": -13.9}, "In 5s": {"electrons_per_atom": 1.6, "centre_eV": -5.02, "lower_mark_eV": -6.1, "upper_mark_eV": -3.3}, "In 5p": {"electrons_per_atom": 2.7, "centre_eV": -1.23, "lower_mark_eV": -5.6, "upper_mark_eV": -0.4}}, "states_at_the_fermi_level_per_eV_per_atom": 0.44, "mean_states_per_eV_per_atom_in_ranges_from_the_fermi_level": {"−1.5 to 0 eV": 0.88, "−0.3 to 0 eV": 0.47, "0 to 0.3 eV": 0.48, "0 to 1.5 eV": 0.62}, "shares_at_the_fermi_level_percent": {"In 5p": 47, "Ba 5d": 45, "In 5s": 3, "the rest": 5}, "states_at_the_fermi_level_per_eV_per_atom_of_its_element": {"Ba 5d": 0.4, "In 5s": 0.026, "In 5p": 0.42}}, "ground_state": {"method": "r²SCAN", "program": "our DFT code", "energy_above_hull_meV_per_atom": 28, "magnetic_order": "none"}, "notes_on_the_results": {"notes": ["Within 1.5 eV of the Fermi level the density of states, per eV and atom and averaged over about 0.1 eV, is highest (1.34) at −1.10 eV. It stays above half of that from −1.43 to −0.43 eV. Within 1.5 eV of the Fermi level it is lowest (0.44) at the Fermi level.", "The remaining notes are on the crystal's structure and ground state.", "The crystal lies 28 meV per atom above another structure of this formula, one from the Materials Project in space group Cmcm."]}, "run_times": {"this_property": ["Our DFT code, r²SCAN single point with density of states, 2 runs (4 atoms, 378 k-points, 2,112-point k-mesh for the density of states): 47 to 84 s each on 4 vCPUs (Intel Xeon).", "Of these, the runs added for the analysis of the shells (methods run: r²SCAN) used 5.6 vCPU-minutes.", "Of these, the runs added for the analysis of the Fermi level (methods run: r²SCAN) used 3.1 vCPU-minutes.", "A calculation may also rest on runs that weren't added for it."]}}